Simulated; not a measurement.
{"formula": "Sc4Cu2GaAl", "space_group": "R-3m", "property": "relaxed structure and formation energy", "method": {"name": "r²SCAN", "program": "dft", "known_error": "On alloys and other crystals with few anions or none in our tests, it missed measured formation enthalpies by 0.05 eV per atom and volumes by 1.5% on average. Its competing phases and elements may have used any of our builds. Put on one zero, their energies agreed within 0.13 meV per atom in nine of ten, but about one magnetic run in fifty ended in another state."}, "notes": ["A learned potential took the relaxation's first steps, and DFT finished it. No distortion of lower symmetry was looked for, except any that an order of spins or orbitals brings, so the crystal may be unstable against one.", "The hull is built from a list of measured and predicted phases of these elements, in the same method. Most of those were relaxed by a learned potential and then loosely by DFT, which in a few left the potential's cell as it was.", "In our tests the cohesive energies of 22 transition metals missed by 0.4 eV per atom on average, and a compound carries its elements' errors in proportion.", "The states at the Fermi level are averaged over about 0.1 eV.", "A label such as Sc1 counts that element's sites, in the structure's order.", "The formation energy is relative to hcp Sc (ferromagnetic in r²SCAN, unlike the real metal; the moments lower that metal by about 40 meV per Sc atom), fcc Cu, α-Ga and fcc Al.", "Our list of phases has no other structure of this formula, so none was compared."], "structure": {"cell": {"a": 4.675, "c": 23.051}, "sites": [["Sc", "6c", 0, 0, 0.1226], ["Sc", "6c", 0, 0, 0.3735], ["Cu", "6c", 0, 0, 0.2418], ["Ga", "3a", 0, 0, 0], ["Al", "3b", 0, 0, 0.5]], "relaxed_in": "r²SCAN", "before_relaxation": {"source": "a calculated one from the Alexandria database", "space_group": "R-3m", "cell": {"a": 4.705, "c": 23.11}, "sites": [["Sc", "6c", 0, 0, 0.1232], ["Sc", "6c", 0, 0, 0.3737], ["Cu", "6c", 0, 0, 0.2434], ["Ga", "3a", 0, 0, 0], ["Al", "3b", 0, 0, 0.5]]}}, "values": {"formation_energy_eV_per_atom": -0.431, "energy_above_hull_meV_per_atom": 28, "cohesive_energy_eV_per_atom": 4.22, "band_gap_eV": 0.0, "states_at_fermi_level_per_eV_per_atom": 0.59, "unenhanced_sommerfeld_coefficient_mJ_per_K2_per_mol_of_atoms": 1.39, "density_g_per_cm3": 4.61, "volume_Å3_per_atom": 18.18, "magnetic_order": "none", "dimensions_of_bonding": 3, "is_polar": false, "nearest_neighbours_Å": {"Sc–Cu": 2.75, "Sc–Ga": 2.83, "Sc–Al": 2.88}, "neighbours": {"Sc1": "4 Cu (1 at 2.75 and 3 at 2.79 Å), 1 Ga at 2.83 Å, 3 Al at 2.88 Å and 6 Sc (3 at 3.30 and 3 at 3.38 Å)", "Sc2": "3 Ga at 2.85 Å, 1 Al at 2.92 Å, 4 Cu (3 at 2.95 and 1 at 3.04 Å) and 6 Sc (3 at 3.27 and 3 at 3.30 Å)", "Cu": "8 Sc at 2.75 to 3.04 Å and 3 Al at 3.21 Å", "Ga": "8 Sc (2 at 2.83 and 6 at 2.85 Å) [cube]", "Al": "8 Sc (6 at 2.88 and 2 at 2.92 Å) and 6 Cu at 3.21 Å"}, "shortest_distances_of_other_pairs_Å": {"Cu–Ga": 3.43}, "lowest_mixture_of_other_formulas": [{"formula": "ScCu", "space_group": "Pm-3m", "share_of_atoms": 0.312, "formation_energy_eV_per_atom": -0.27, "structure_is_from": "the Materials Project"}, {"formula": "Sc3Ga2", "space_group": "I4/mcm", "share_of_atoms": 0.312, "formation_energy_eV_per_atom": -0.643, "structure_is_from": "the Materials Project"}, {"formula": "ScCuAl", "space_group": "P-62m", "share_of_atoms": 0.281, "formation_energy_eV_per_atom": -0.493, "structure_is_by_analogy": true}, {"formula": "Sc2Al", "space_group": "P6_3/mmc", "share_of_atoms": 0.094, "formation_energy_eV_per_atom": -0.376, "structure_is_from": "the Materials Project"}], "energy_above_that_mixture_meV_per_atom": 28}, "notes_on_the_results": {"notes": ["No lower state came from starting with parallel or opposed spins."]}, "run_times": {"relaxation_and_ground_state": ["The learned potential PET-MAD, first guess at the structure, which DFT may not use (8 atoms): 13 s on 4 vCPUs (Intel Xeon).", "r²SCAN single point, 11 runs: from 6 s (8 atoms, 64 k-points, spin-polarised) to 27 s (16 atoms, 128 k-points, spin-polarised, light settings) on 4 vCPUs (AMD EPYC), summing to 2.7 min.", "r²SCAN relaxation (8 atoms, 256 k-points, 5 steps): 16 s on 4 vCPUs (AMD EPYC).", "r²SCAN single point with band energies (8 atoms, 338 k-points, bands at 154 k-points): 22 s on 4 vCPUs (AMD EPYC).", "Together these used 14 vCPU-minutes."]}}